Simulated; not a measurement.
{"material": "amorphous Al₀.₆Si₀.₄O₀.₆₈N₀.₆₈ on 4H-SiC", "family": "amorphous insulators on GaN and silicon carbide", "design": {"channel": "4H-SiC", "host": "Al", "guest": "Si", "share": 0.4, "nitrogen": 0.5}, "what": "one cell of amorphous Al₀.₆Si₀.₄O₀.₆₈N₀.₆₈", "formula": "Al33N37O38Si22", "method": "Quenched from the melt with the learned potential PET-MAD, which also gave the vibrations, and relaxed with its cell in r²SCAN (our DFT code). The gap with vibrations is from one snapshot, so its difference from the gap at rest is noisy. A gap is at Γ. It passes over one filled level for every 20 anions, and up to as many empty ones that are spread over fewer than ten atoms. The optical permittivity is from r²SCAN in VASP.", "check_against_measurements": {"summary": "Barriers for holes were compared with 18 photoemission values from three groups, mostly of simple oxides on GaN. A change of insulator within one group's values was 0.63 eV off, against 1.03 eV for predicting no change, but among the metal oxides alone it was hardly better than predicting no change. Barriers for electrons failed the same check (1.6 eV off, no better than no change), and oxynitrides, the interface's own dipole and the other properties are unchecked.", "properties": {"barrier for holes": {"bar": "missed, with an error in a change of 0.63 eV, where 0.5 was allowed and predicting no change gives 1.03", "least_change_taken_as_resolved": "0.65 eV"}}, "failed": {"barrier for electrons": "an error in a change of 1.63 eV, against a bar of 0.50 and 1.60 for predicting no change"}}, "known_limit": "Against 12 measured cases on GaN and SiC, ten of this method's conduction edges were within about 0.8 eV, as often high as low. MgO's was about 3 eV too low, and that of an oxide of Al and Ti 1.5 eV too high. So a change in the barrier for electrons between insulators was no better than predicting none.", "caveats": ["By our own rule, a cell is partly crystallised if its cations' strongest Bragg peak is over half a perfect crystal's. Glassy ones have 0.15 to 0.4 of it, and some lie between.", "The hybrid's gaps of these glasses can miss those of real films by about 2 eV either way. Silica's is 9.9 eV against a measured 8.9 (Afanas'ev and Stesmans, 2000), and MgO's barriers on GaN are 2.3 eV for holes and 0.1 for electrons, against a measured 1.2 and 2.8 (Supardan and colleagues, 2019)."], "quench_ps": 13.8, "partly_crystallised": false, "density_g_cm3": 2.754, "optical_permittivity_zz": 3.201, "gap_ev": {"r2scan": 3.454, "hse06": 4.351, "dielectric_dependent_pbe0": 5.635, "dielectric_dependent_pbe0_with_vibrations": 5.384}, "cations": {"Al": {"anions_around": 4.03, "median_bond_angstrom": 1.844}, "Si": {"anions_around": 4.0, "median_bond_angstrom": 1.703}}, "largest_force_left_ev_angstrom": 0.045, "structure_from_learned_potential": {"lattice_angstrom": [[11.682, 0.0, 0.0], [0.0, 11.682, 0.0], [0.0, 0.0, 11.682]], "sites_fractional": [["N", 0.3716, 0.9447, 0.4256], ["N", 0.0234, 0.7956, 0.1476], ["Al", 0.9471, 0.85, 0.714], ["N", 0.6238, 0.5336, 0.8904], ["O", 0.6455, 0.1161, 0.665], ["Al", 0.4737, 0.0444, 0.3683], ["O", 0.8269, 0.0861, 0.4944], ["O", 0.4268, 0.5199, 0.484], ["N", 0.6257, 0.0641, 0.0948], ["Al", 0.7556, 0.4831, 0.8222], ["O", 0.4576, 0.5907, 0.2468], ["Al", 0.1047, 0.0206, 0.5833], ["O", 0.8981, 0.2261, 0.64], ["Al", 0.8938, 0.7658, 0.458], ["O", 0.2789, 0.2861, 0.5086], ["Al", 0.7857, 0.179, 0.7223], ["O", 0.0058, 0.9806, 0.684], ["Si", 0.1483, 0.4325, 0.7163], ["Al", 0.99, 0.9505, 0.1092], ["O", 0.3717, 0.7896, 0.1559], ["Al", 0.3109, 0.5774, 0.5642], ["Al", 0.0378, 0.5425, 0.4779], ["Al", 0.3394, 0.8803, 0.2844], ["Al", 0.1736, 0.3941, 0.2687], ["O", 0.8508, 0.5771, 0.7631], ["N", 0.0553, 0.1194, 0.4748], ["Al", 0.3895, 0.6367, 0.1169], ["N", 0.2165, 0.9288, 0.8657], ["N", 0.0537, 0.457, 0.3467], ["Si", 0.113, 0.252, 0.1047], ["Al", 0.1748, 0.7437, 0.6467], ["N", 0.6896, 0.2151, 0.3164], ["O", 0.71, 0.5831, 0.2695], ["N", 0.1739, 0.6485, 0.5122], ["N", 0.4213, 0.9363, 0.6677], ["N", 0.0594, 0.7412, 0.7513], ["O", 0.4851, 0.9132, 0.0118], ["N", 0.4391, 0.2276, 0.7106], ["Al", 0.308, 0.0064, 0.7643], ["Al", 0.4408, 0.475, 0.3395], ["Si", 0.5673, 0.0183, 0.9688], ["Si", 0.527, 0.562, 0.5815], ["O", 0.4022, 0.0101, 0.2207], ["Si", 0.5861, 0.28, 0.3972], ["Si", 0.4173, 0.2143, 0.8545], ["Si", 0.9279, 0.1795, 0.5118], ["Al", 0.9958, 0.5899, 0.7529], ["N", 0.8519, 0.8845, 0.8338], ["O", 0.6081, 0.2925, 0.5391], ["N", 0.3184, 0.3882, 0.3143], ["N", 0.4312, 0.2495, 0.124], ["O", 0.9093, 0.705, 0.9834], ["N", 0.5396, 0.6864, 0.0655], ["O", 0.0446, 0.5455, 0.0547], ["Al", 0.1006, 0.1195, 0.3262], ["Si", 0.0341, 0.6925, 0.0492], ["O", 0.5033, 0.476, 0.6853], ["O", 0.0437, 0.4933, 0.6307], ["O", 0.4151, 0.35, 0.9038], ["O", 0.4337, 0.6731, 0.6107], ["Si", 0.0796, 0.8524, 0.2692], ["N", 0.0646, 0.2574, 0.2427], ["Si", 0.8294, 0.8146, 0.9615], ["N", 0.2508, 0.07, 0.6289], ["Si", 0.9627, 0.3468, 0.3109], ["Al", 0.2861, 0.225, 0.6404], ["Si", 0.7573, 0.0239, 0.1448], ["N", 0.6259, 0.8372, 0.6643], ["Si", 0.1586, 0.7805, 0.4401], ["Si", 0.5798, 0.2473, 0.668], ["N", 0.7631, 0.9672, 0.2758], ["Al", 0.3582, 0.3769, 0.0589], ["O", 0.2025, 0.1394, 0.0773], ["O", 0.2093, 0.355, 0.1134], ["N", 0.5171, 0.1507, 0.936], ["O", 0.2796, 0.7451, 0.7566], ["O", 0.2606, 0.5045, 0.6809], ["N", 0.6767, 0.2915, 0.0731], ["N", 0.5793, 0.8155, 0.2418], ["N", 0.0224, 0.8134, 0.4002], ["Si", 0.5039, 0.8248, 0.1161], ["N", 0.8355, 0.937, 0.0482], ["Al", 0.1856, 0.5554, 0.9651], ["Al", 0.9888, 0.4249, 0.9567], ["Al", 0.5795, 0.9781, 0.6023], ["Al", 0.7104, 0.7453, 0.5751], ["O", 0.8979, 0.6079, 0.4565], ["N", 0.0916, 0.4863, 0.8453], ["N", 0.6084, 0.9855, 0.437], ["O", 0.8614, 0.7829, 0.6075], ["O", 0.1783, 0.2995, 0.717], ["Al", 0.7341, 0.079, 0.3834], ["Si", 0.3327, 0.2619, 0.3863], ["N", 0.2124, 0.8005, 0.309], ["Al", 0.5333, 0.4274, 0.8214], ["O", 0.7026, 0.7591, 0.9239], ["N", 0.7416, 0.7741, 0.4191], ["Al", 0.4638, 0.7863, 0.71], ["O", 0.2559, 0.1632, 0.31], ["N", 0.1555, 0.7095, 0.9681], ["O", 0.2986, 0.1328, 0.8646], ["Al", 0.8885, 0.0258, 0.9084], ["Si", 0.5606, 0.2024, 0.0721], ["O", 0.8336, 0.144, 0.1531], ["Al", 0.7509, 0.2758, 0.9304], ["O", 0.6309, 0.9744, 0.8591], ["O", 0.57, 0.4067, 0.3489], ["Si", 0.5872, 0.6657, 0.9285], ["O", 0.0301, 0.2875, 0.0031], ["O", 0.5045, 0.7321, 0.8414], ["Si", 0.1801, 0.7891, 0.8517], ["O", 0.9101, 0.2899, 0.425], ["Al", 0.5968, 0.6542, 0.2164], ["Si", 0.3188, 0.9547, 0.5558], ["Si", 0.6706, 0.8761, 0.3412], ["O", 0.0285, 0.0265, 0.9773], ["Al", 0.7463, 0.6039, 0.409], ["N", 0.8164, 0.1511, 0.8692], ["N", 0.3225, 0.5284, 0.0344], ["Al", 0.1768, 0.0537, 0.9476], ["Al", 0.6957, 0.8608, 0.7992], ["N", 0.0703, 0.9951, 0.2353], ["N", 0.1935, 0.8708, 0.5549], ["O", 0.8438, 0.4019, 0.9187], ["Si", 0.7596, 0.2613, 0.1942], ["O", 0.8557, 0.361, 0.2205], ["N", 0.6577, 0.5982, 0.5424], ["N", 0.6629, 0.3227, 0.7782], ["N", 0.4635, 0.1983, 0.3884], ["Al", 0.3344, 0.1392, 0.1779]]}, "structure_after_r2scan": {"lattice_angstrom": [[11.64, -0.074, -0.042], [-0.074, 11.65, -0.132], [-0.042, -0.132, 11.716]], "sites_fractional": [["N", 0.3704, 0.9449, 0.4252], ["N", 0.0219, 0.7956, 0.1452], ["Al", 0.947, 0.8505, 0.7139], ["N", 0.6243, 0.5331, 0.8905], ["O", 0.6471, 0.1159, 0.6656], ["Al", 0.4737, 0.044, 0.3686], ["O", 0.8261, 0.0903, 0.4975], ["O", 0.4245, 0.5192, 0.4826], ["N", 0.6256, 0.0638, 0.0958], ["Al", 0.7552, 0.4802, 0.8225], ["O", 0.4589, 0.5893, 0.245], ["Al", 0.1034, 0.0201, 0.5822], ["O", 0.902, 0.2316, 0.6428], ["Al", 0.8923, 0.7641, 0.4566], ["O", 0.283, 0.2878, 0.512], ["Al", 0.7892, 0.1816, 0.7236], ["O", 0.0052, 0.9812, 0.6826], ["Si", 0.1464, 0.4318, 0.7148], ["Al", 0.9918, 0.9505, 0.1091], ["O", 0.3697, 0.789, 0.1553], ["Al", 0.3083, 0.5753, 0.563], ["Al", 0.0352, 0.5415, 0.4782], ["Al", 0.3354, 0.8808, 0.2829], ["Al", 0.1759, 0.394, 0.2696], ["O", 0.8489, 0.5735, 0.7607], ["N", 0.0558, 0.1201, 0.4759], ["Al", 0.3889, 0.6357, 0.1169], ["N", 0.2175, 0.9304, 0.8656], ["N", 0.0572, 0.4572, 0.3475], ["Si", 0.1123, 0.2513, 0.1055], ["Al", 0.1743, 0.7446, 0.6453], ["N", 0.6908, 0.2164, 0.3186], ["O", 0.7097, 0.5834, 0.2651], ["N", 0.172, 0.6473, 0.5115], ["N", 0.4205, 0.9361, 0.6668], ["N", 0.06, 0.7417, 0.7513], ["O", 0.483, 0.9111, 0.0118], ["N", 0.4411, 0.2277, 0.7119], ["Al", 0.3068, 0.0075, 0.763], ["Al", 0.4438, 0.4753, 0.3381], ["Si", 0.5657, 0.0165, 0.9699], ["Si", 0.5254, 0.5618, 0.5809], ["O", 0.4007, 0.0103, 0.2217], ["Si", 0.5878, 0.2811, 0.4], ["Si", 0.4193, 0.2132, 0.855], ["Si", 0.9303, 0.1828, 0.5144], ["Al", 0.994, 0.589, 0.7529], ["N", 0.8512, 0.8848, 0.8333], ["O", 0.6104, 0.2914, 0.5415], ["N", 0.3203, 0.3863, 0.3161], ["N", 0.4311, 0.2504, 0.1247], ["O", 0.9124, 0.7068, 0.9751], ["N", 0.5376, 0.6868, 0.0636], ["O", 0.0449, 0.5468, 0.0519], ["Al", 0.101, 0.1199, 0.3277], ["Si", 0.035, 0.6931, 0.0454], ["O", 0.504, 0.4757, 0.6834], ["O", 0.0418, 0.4919, 0.6295], ["O", 0.4185, 0.3492, 0.9053], ["O", 0.4315, 0.6719, 0.611], ["Si", 0.0789, 0.8501, 0.2687], ["N", 0.0643, 0.2555, 0.2431], ["Si", 0.8304, 0.8151, 0.959], ["N", 0.2508, 0.0703, 0.6284], ["Si", 0.965, 0.3465, 0.313], ["Al", 0.2868, 0.2259, 0.6419], ["Si", 0.7575, 0.024, 0.147], ["N", 0.6242, 0.8373, 0.6629], ["Si", 0.1568, 0.7771, 0.4384], ["Si", 0.5822, 0.2468, 0.6691], ["N", 0.764, 0.9688, 0.277], ["Al", 0.3577, 0.3754, 0.0589], ["O", 0.2027, 0.1394, 0.0783], ["O", 0.2099, 0.3545, 0.1163], ["N", 0.516, 0.1484, 0.9373], ["O", 0.2812, 0.7476, 0.7547], ["O", 0.2589, 0.5046, 0.6796], ["N", 0.6778, 0.292, 0.0761], ["N", 0.5802, 0.8166, 0.24], ["N", 0.0208, 0.8117, 0.3981], ["Si", 0.5023, 0.8255, 0.1163], ["N", 0.836, 0.9377, 0.0488], ["Al", 0.1865, 0.556, 0.963], ["Al", 0.9902, 0.4239, 0.9562], ["Al", 0.5794, 0.977, 0.6026], ["Al", 0.7087, 0.7459, 0.5731], ["O", 0.8956, 0.606, 0.4541], ["N", 0.0902, 0.4855, 0.8434], ["N", 0.6086, 0.9859, 0.4376], ["O", 0.8615, 0.7821, 0.606], ["O", 0.177, 0.299, 0.7165], ["Al", 0.7339, 0.0813, 0.3855], ["Si", 0.3343, 0.263, 0.3891], ["N", 0.2108, 0.7957, 0.3082], ["Al", 0.5323, 0.4273, 0.819], ["O", 0.7024, 0.759, 0.9238], ["N", 0.7398, 0.7739, 0.418], ["Al", 0.4584, 0.7862, 0.7117], ["O", 0.2558, 0.1631, 0.3122], ["N", 0.1575, 0.7104, 0.9657], ["O", 0.2967, 0.1358, 0.8629], ["Al", 0.8868, 0.0277, 0.9106], ["Si", 0.5601, 0.2026, 0.0735], ["O", 0.8341, 0.1451, 0.156], ["Al", 0.752, 0.2766, 0.9339], ["O", 0.6298, 0.9724, 0.8609], ["O", 0.5727, 0.4082, 0.3544], ["Si", 0.5861, 0.6652, 0.9275], ["O", 0.0308, 0.2878, 0.0035], ["O", 0.5059, 0.7314, 0.8393], ["Si", 0.1812, 0.7899, 0.851], ["O", 0.9138, 0.2915, 0.4275], ["Al", 0.5976, 0.6552, 0.2128], ["Si", 0.3184, 0.9548, 0.555], ["Si", 0.6715, 0.8768, 0.3415], ["O", 0.029, 0.0266, 0.9783], ["Al", 0.7429, 0.6014, 0.4062], ["N", 0.8182, 0.1532, 0.8696], ["N", 0.3216, 0.526, 0.033], ["Al", 0.1771, 0.0554, 0.9474], ["Al", 0.6932, 0.8589, 0.799], ["N", 0.0733, 0.9929, 0.2365], ["N", 0.1918, 0.8703, 0.5533], ["O", 0.8436, 0.404, 0.9216], ["Si", 0.7597, 0.2621, 0.1971], ["O", 0.8568, 0.3624, 0.2248], ["N", 0.655, 0.5988, 0.5386], ["N", 0.6662, 0.3235, 0.7783], ["N", 0.4645, 0.1987, 0.3888], ["Al", 0.3346, 0.1403, 0.1805]]}, "run_times": ["r²SCAN and HSE06 on the channel's crystal in our DFT code (8 atoms): 8 s on 16 vCPUs (Intel Xeon).", "melt, quench and vibrations of the glass with PET-MAD, 6 runs (130 atoms): 3,363 to 4,250 s each on 4 vCPUs (AMD EPYC).", "r²SCAN relaxation of the glass in our DFT code, 6 runs (130 atoms): 141 to 482 s each on 16 vCPUs (AMD EPYC, Intel Xeon).", "levels of the glass in our DFT code, once with HSE06 and twice with dielectric-dependent PBE0, 6 runs (130 atoms): 267 to 592 s each on 16 vCPUs (Intel Xeon).", "melt and quench of the insulator on the channel with PET-MAD, 10 runs (300 atoms): 1,216 to 1,930 s each on 16 vCPUs (AMD EPYC, Intel Xeon).", "r²SCAN relaxation of the stack in our DFT code, 10 runs (396 atoms): 212 to 589 s each on 16 vCPUs (Intel Xeon)."]}